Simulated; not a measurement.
{"formula": "Y2MgF8", "space_group": "C2/m", "property": "refractive index and optical absorption", "method": {"name": "r²SCAN by independent particles, moved to HSE06's gap, without excitons, local fields, phonons or spin–orbit coupling", "program": "dft", "known_error": "In our tests on 54 crystals with direct gaps over 1.2 eV, it missed the refractive index measured below the gap by 3% on average, while Abbe numbers were about a quarter too high, and absorption near the edge was often only half the measured."}, "notes": ["The onsets rest on HSE06's gap, which is too narrow in such halides, and leave out excitons, which lower a real edge and so take back part of that error. In our tests on five, that gap lay from 1.5 eV under the measured edge of absorption to 0.3 above it.", "The remaining notes are on the crystal's structure and ground state.", "The gap of a halide in r²SCAN is typically 25 to 35% too narrow, by our tests."], "caution": "The crystal's structure or ground state is in some doubt; see the notes after the results.", "values": {"refractive_index_at_long_wavelengths": 1.48, "electronic_permittivity": 2.2, "refractive_index_at_589_nm": 1.49, "refractive_index_at_589_nm_by_polarisation": {"perpendicular to the ab plane": 1.47, "along b": 1.49, "along a": 1.51}, "birefringence_at_long_wavelengths": 0.039, "birefringence_at_589_nm": 0.04, "abbe_number": 100, "onset_of_direct_absorption_at_1_per_μm_eV": 9.65, "onset_above_band_gap_eV": 0.08, "onset_of_direct_absorption_at_10_per_μm_eV": 10.16, "direct_absorption_at_589_nm_per_μm": 0, "efficiency_of_an_ideal_solar_cell_0.5_μm_thick_by_direct_absorption_percent": 0.0}, "structure": {"cell": {"a": 9.401, "b": 7.015, "c": 4.549, "beta": 108.85}, "sites": [["Y", "4i", 0.3238, 0, 0.6205], ["Mg", "2a", 0, 0, 0], ["F", "4i", 0.1328, 0, 0.7631], ["F", "4i", 0.4191, 0, 0.2003], ["F", "8j", 0.1432, 0.1909, 0.2663]], "relaxed_in": "r²SCAN", "starting_structure": "a calculated one from the Alexandria database"}, "ground_state": {"method": "r²SCAN", "program": "dft", "energy_above_hull_meV_per_atom": 41, "magnetic_order": "none"}, "notes_on_the_results": {"notes": ["Every transition is moved up by 1.38 eV, which makes the least direct gap 9.58 eV, as in HSE06. That is also its band gap, to within 0.02 eV.", "The transition across r²SCAN's least direct gap, at Γ, is allowed: its Kane energy 2|p|²/m is 1.47 eV, as a mean over polarisations.", "Some polarisation reaches 1 per μm at 9.58 eV, and at 10.05 eV all of them do, a spread of 0.47 eV. The first polarisation lies at 34° from c and the last at 20° from a, 85° apart.", "Up to 17 eV, the mean ε₂, smoothed, has peaks of 3.6 at 12.2 eV, 3.7 at 13.0 eV and 2.4 at 14.2 eV.", "The remaining notes are on the crystal's structure and ground state.", "Learned potentials relaxed some other structures of this formula and put them higher, and DFT didn't calculate them, so one may still be lower."]}, "run_times": {"this_property": ["HSE06 single point with band energies (11 atoms, 36 k-points, bands at 8 k-points): 17 s on 16 vCPUs (AMD EPYC).", "r²SCAN single point with independent-particle optics, 2 runs (11 atoms, 126 k-points): 9 s (1 k-point for the optics, 36 empty bands) and 3.6 min (49 empty bands) on 4 vCPUs (AMD EPYC).", "Together these used 20 vCPU-minutes."]}}